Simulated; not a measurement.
{"material": "Ti₂Pd on 6H-SiC(0001)", "family": "contacts to silicon carbide", "design": {"semiconductor": "6H-SiC", "face": "(0001)", "contact": "Ti2Pd"}, "name": "Ti₂Pd on 6H-SiC(0001)", "semiconductor": "6H-SiC", "semiconductor_face": "(0001)", "contact": "Ti2Pd", "contact_structure": "relaxed from COD 1522585", "contact_space_group": "I4/mmm", "spin": "none, so any magnetic order is left out", "terminating_element": null, "segregated_element": null, "method": "Periodic cells of alternating semiconductor and contact, each with two interfaces and its own orientation of the contact, which takes the strain. The learned potential PET-MAD chose each cell's endings and arrangement. Our DFT code then relaxed all but the semiconductor's middle in r²SCAN (PAW, 480 eV). A barrier joins r²SCAN's Fermi level to the bulk's HSE06 band edges through the electrostatic potential in that middle, with spin–orbit coupling in the valence edge. It is the named face's, and the interface energy is the mean of that face's and the opposite one's. The interface energy is against the bulk semiconductor and the strained contact, whose strain energy is the learned potential's, at the chemical potentials given, which are in the middle of any range that is left free, and against the pure element for any added atoms. That with no reservoir has each cell at the potentials that favour it least, of those that the two crystals allow. A relaxation has settled once its forces are under 0.12 eV/Å and the next step promises under 0.03 eV, or once they are under 0.35 eV/Å and two steps have gained under 0.03 eV.", "check_against_measurements": {"summary": "This method failed its comparison with measurements on such contacts. Against 8 published barriers of cleanly laid or reacted contacts on bare 6H-SiC, it was 0.39 eV off (root mean square), and 0.18 eV too high on average. Seven more, on oxygen-covered 3C-SiC, were 0.71 eV too low. Over all 15, the difference between two contacts was 0.51 eV off, which is worse than the 0.41 eV of predicting none, and had the right sign in only 12 of 23 pairs that differ by 0.2 eV or more. Most compounds, and interface energies, are unchecked. The calculated gaps are 0.11 to 0.14 eV under the measured ones in Hara's thesis (Kyoto University). So these values are this method's, and aren't known to be a real contact's.", "properties": {}}, "notes": ["on this polar face the barrier is rough, as the potential's slope in the semiconductor's middle is followed in a straight line to the face", "every interface is clean and at 0 K; the search lets the outer 3 to 4 Å of each crystal mix, which for a reactive metal can take up most or all of the contact, as that may be only 11 Å thick", "the search is short and can miss the lowest arrangement, and the barriers have no image lowering or band bending", "the k-mesh is shifted to leave out the zone's centre, so states at a band's very edge aren't sampled; a negative barrier means that the Fermi level lies in the band, and its size is rough", "VASP supplied the band edges' small steps from the k-mesh to the true extrema, and the spin–orbit shift", "the search could add or remove outer atoms, so the element that meets the contact needn't be the one that usually ends this face"], "electron_barrier_eV": 0.76, "hole_barrier_eV": 2.15, "hse06_band_gap_eV": 2.91, "interface_energy_J_per_m2": 1.11, "interface_energy_with_no_reservoir_J_per_m2": 1.43, "values_are": "means over the cells", "cells_without_a_result": 0, "barrier_standard_error_eV": 0.19, "barrier_standard_error_is": "from the 0.27 eV by which such a contact's cells usually scatter", "chemical_potentials_against_the_elements_eV": {"Si": -0.36, "C": -0.36, "Ti": -0.35, "Pd": -0.7}, "cells": [{"contact_face": "(101)", "contact_strains_percent": [2.4, -0.8], "area_angstrom2": 65.6, "formula": "C76Pd16Si72Ti40", "electron_barrier_eV": 0.67, "hole_barrier_eV": 2.23, "interface_energy_J_per_m2": 1.0, "rough_electron_barrier_at_the_opposite_face_eV": 0.56, "k_mesh": [4, 4, 1], "largest_force_eV_per_angstrom": 0.067, "relaxation_settled": true, "thickest_mixed_layer_angstrom": 0.5, "contact_atoms": 56, "contact_atoms_over_3.6_angstrom_from_the_semiconductors": 32, "structure_from_the_learned_potential": {"lattice_angstrom": [[6.153, 0.0, 0.0], [0.0, 10.658, 0.0], [1.529, 0.612, 36.683]], "species": ["Ti", "Ti", "Ti", "Ti", "Pd", "Pd", "Pd", "Pd", "Ti", "Ti", "Ti", "Ti", "Ti", "Ti", "Ti", "Ti", "C", "C", "C", "C", "C", "C", "C", "C", "Si", "Si", "Si", "Si", "Si", "Si", "Si", "Si", "C", "C", "C", "C", "C", "C", "C", "C", "Si", "Si", "Si", "Si", "Si", "Si", "Si", "Si", "C", "C", "C", "C", "C", "C", "C", "C", "Si", "Si", "Si", "Si", "Si", "Si", "Si", "Si", "C", "C", "C", "C", "C", "C", "C", "C", "Si", "Si", "Si", "Si", "Si", "Si", "Si", "Si", "C", "C", "C", "C", "C", "C", "C", "C", "Si", "Si", "Si", "Si", "Si", "Si", "Si", "Si", "C", "C", "C", "C", "C", "C", "C", "C", "Si", "Si", "Si", "Si", "Si", "Si", "Si", "Si", "C", "C", "C", "C", "C", "C", "C", "C", "Si", "Si", "Si", "Si", "Si", "Si", "Si", "Si", "C", "C", "C", "C", "C", "C", "C", "C", "Si", "Si", "Si", "Si", "Si", "Si", "Si", "Si", "C", "C", "C", "C", "C", "C", "C", "C", "Si", "Si", "Si", "Si", "Si", "Si", "Si", "Si", "C", "Ti", "Ti", "C", "C", "Ti", "Ti", "Ti", "C", "Ti", "Ti", "Ti", "Pd", "Pd", "Pd", "Pd", "Ti", "Ti", "Ti", "Ti", "Ti", "Ti", "Ti", "Ti", "Pd", "Pd", "Pd", "Pd", "Ti", "Ti", "Ti", "Ti", "Ti", "Ti", "Ti", "Ti", "Pd", "Pd", "Pd", "Pd", "Ti", "Ti", "Ti", "Ti"], "cartesian_positions_angstrom": [[4.641, 1.677, -14.503], [1.564, 1.68, -14.506], [0.024, 7.019, -14.336], [3.103, 7.019, -14.336], [3.102, 3.777, -13.9], [0.023, 3.777, -13.9], [4.642, 9.323, -13.844], [1.565, 9.324, -13.84], [0.014, 0.316, -12.269], [3.091, 0.317, -12.27], [6.147, 5.357, -11.919], [3.07, 5.356, -11.918], [4.616, 7.845, -11.872], [1.54, 7.844, -11.871], [4.615, 2.71, -11.836], [1.538, 2.711, -11.837], [3.077, 8.872, -10.442], [0.0, 8.872, -10.442], [4.617, 0.89, -10.45], [1.54, 0.89, -10.451], [6.154, 3.571, -10.366], [3.077, 3.571, -10.366], [1.537, 6.216, -10.353], [4.613, 6.216, -10.353], [1.539, 9.785, -9.798], [4.615, 9.785, -9.798], [4.616, 4.448, -9.704], [1.539, 4.448, -9.704], [3.078, 1.762, -9.754], [0.001, 1.762, -9.754], [6.153, 7.112, -9.703], [3.076, 7.113, -9.703], [4.615, 9.771, -7.902], [1.538, 9.767, -7.902], [4.613, 4.444, -7.843], [1.539, 4.439, -7.842], [-0.001, 1.77, -7.879], [3.077, 1.773, -7.879], [6.151, 7.106, -7.846], [3.077, 7.107, -7.846], [3.075, 10.652, -7.248], [0.001, 10.65, -7.246], [4.614, 8.007, -7.225], [4.616, 2.659, -7.229], [1.537, 2.656, -7.228], [1.537, 8.003, -7.225], [6.154, 5.327, -7.209], [3.075, 5.329, -7.206], [-0.001, -0.003, -5.357], [3.076, -0.003, -5.36], [1.537, 2.661, -5.347], [-0.001, 5.331, -5.336], [4.613, 2.661, -5.348], [3.076, 5.33, -5.333], [1.538, 7.998, -5.346], [4.614, 7.997, -5.346], [4.614, 9.772, -4.715], [1.538, 9.772, -4.715], [6.152, 1.772, -4.715], [4.616, 4.438, -4.709], [3.076, 1.771, -4.715], [1.537, 4.439, -4.71], [6.153, 7.109, -4.711], [3.076, 7.11, -4.711], [4.615, 9.77, -2.831], [1.538, 9.77, -2.831], [6.153, 1.776, -2.831], [4.615, 4.441, -2.831], [3.077, 1.776, -2.831], [1.538, 4.441, -2.831], [6.153, 7.105, -2.831], [3.077, 7.105, -2.831], [3.077, 8.882, -2.204], [6.153, 8.882, -2.204], [4.615, 0.888, -2.204], [3.077, 3.553, -2.204], [1.538, 0.888, -2.204], [6.153, 3.553, -2.204], [4.615, 6.217, -2.204], [1.538, 6.217, -2.204], [3.077, 8.882, -0.317], [6.153, 8.882, -0.317], [4.615, 0.888, -0.317], [3.077, 3.553, -0.317], [1.538, 0.888, -0.317], [6.153, 3.553, -0.317], [4.615, 6.217, -0.317], [1.538, 6.217, -0.317], [0.0, 0.0, 0.314], [3.077, 0.0, 0.314], [1.538, 2.664, 0.314], [0.0, 5.329, 0.314], [4.615, 2.664, 0.314], [3.077, 5.329, 0.314], [1.538, 7.993, 0.314], [4.615, 7.993, 0.314], [0.0, 0.0, 2.206], [3.077, 0.0, 2.206], [1.538, 2.664, 2.206], [0.0, 5.329, 2.206], [4.615, 2.664, 2.206], [3.077, 5.329, 2.206], [1.538, 7.993, 2.206], [4.615, 7.993, 2.206], [3.077, 8.882, 2.831], [6.153, 8.882, 2.831], [4.615, 0.888, 2.831], [3.077, 3.553, 2.831], [1.538, 0.888, 2.831], [6.153, 3.553, 2.831], [4.615, 6.217, 2.831], [1.538, 6.217, 2.831], [3.078, 8.884, 4.728], [6.15, 8.883, 4.724], [4.614, 0.891, 4.732], [3.078, 3.55, 4.713], [1.538, 0.886, 4.731], [6.152, 3.549, 4.715], [4.616, 6.222, 4.733], [1.539, 6.22, 4.732], [4.616, 9.77, 5.348], [1.535, 9.765, 5.345], [6.154, 1.78, 5.349], [4.614, 4.433, 5.331], [3.074, 1.782, 5.344], [1.539, 4.431, 5.328], [6.155, 7.115, 5.352], [3.076, 7.113, 5.355], [1.541, 4.433, 7.212], [4.614, 4.428, 7.215], [1.535, 9.766, 7.245], [3.075, 1.786, 7.247], [0.001, 1.782, 7.258], [4.617, 9.763, 7.254], [0.003, 7.124, 7.26], [3.078, 7.116, 7.267], [-0.0, 5.322, 7.806], [3.071, 10.662, 7.837], [0.003, 10.661, 7.854], [3.078, 5.316, 7.831], [1.54, 2.676, 7.879], [4.611, 2.669, 7.885], [4.616, 7.994, 7.899], [1.542, 8.005, 7.902], [-0.0, 5.305, 9.652], [3.063, 10.654, 9.711], [3.079, 5.285, 9.698], [-0.006, 10.656, 9.751], [1.534, 2.667, 9.801], [4.604, 2.658, 9.81], [1.545, 7.992, 9.861], [4.618, 7.984, 9.872], [4.594, 9.834, 10.366], [3.055, 1.729, 10.389], [0.022, 6.999, 10.375], [3.068, 6.995, 10.383], [1.511, 4.479, 10.385], [4.645, 4.472, 10.39], [0.004, 1.761, 10.39], [1.544, 9.841, 10.437], [4.56, 9.972, 12.242], [4.558, 2.716, 12.285], [1.569, 2.748, 12.285], [0.061, 6.683, 12.257], [3.056, 6.741, 12.272], [4.647, 8.024, 12.303], [1.543, 8.156, 12.355], [0.152, 0.095, 12.707], [3.09, 3.927, 12.868], [4.597, 5.323, 12.969], [1.596, 5.348, 12.977], [2.965, 0.149, 13.022], [0.002, 7.078, 14.422], [3.113, 7.151, 14.434], [4.774, 1.57, 14.584], [1.414, 1.57, 14.613], [3.088, 3.709, 14.997], [1.541, 9.248, 15.119], [0.016, 3.822, 15.086], [4.639, 9.288, 15.075], [0.011, 0.497, 16.435], [1.561, 5.89, 16.207], [3.098, 0.548, 16.316], [4.622, 5.871, 16.205], [-0.009, 8.007, 17.018], [1.546, 2.783, 17.146], [3.119, 8.019, 17.012], [4.64, 2.781, 17.139], [0.015, 4.704, 18.195], [1.566, 9.852, 18.268], [3.09, 4.687, 18.197], [4.62, 9.86, 18.275], [0.016, 1.46, 19.09], [1.556, 6.884, 19.092], [3.091, 1.471, 19.07], [4.626, 6.882, 19.094], [0.015, 8.737, 20.306], [1.552, 3.42, 20.12], [3.092, 8.725, 20.32], [4.632, 3.423, 20.12], [0.017, 5.611, 21.021], [1.558, 0.26, 21.045], [3.092, 5.607, 21.022], [4.627, 0.262, 21.048]]}, "structure_relaxed_in_r2scan": {"lattice_angstrom": [[6.153, 0.0, 0.0], [0.0, 10.658, 0.0], [1.541, 0.613, 36.655]], "species": ["Ti", "Ti", "Ti", "Ti", "Pd", "Pd", "Pd", "Pd", "Ti", "Ti", "Ti", "Ti", "Ti", "Ti", "Ti", "Ti", "C", "C", "C", "C", "C", "C", "C", "C", "Si", "Si", "Si", "Si", "Si", "Si", "Si", "Si", "C", "C", "C", "C", "C", "C", "C", "C", "Si", "Si", "Si", "Si", "Si", "Si", "Si", "Si", "C", "C", "C", "C", "C", "C", "C", "C", "Si", "Si", "Si", "Si", "Si", "Si", "Si", "Si", "C", "C", "C", "C", "C", "C", "C", "C", "Si", "Si", "Si", "Si", "Si", "Si", "Si", "Si", "C", "C", "C", "C", "C", "C", "C", "C", "Si", "Si", "Si", "Si", "Si", "Si", "Si", "Si", "C", "C", "C", "C", "C", "C", "C", "C", "Si", "Si", "Si", "Si", "Si", "Si", "Si", "Si", "C", "C", "C", "C", "C", "C", "C", "C", "Si", "Si", "Si", "Si", "Si", "Si", "Si", "Si", "C", "C", "C", "C", "C", "C", "C", "C", "Si", "Si", "Si", "Si", "Si", "Si", "Si", "Si", "C", "C", "C", "C", "C", "C", "C", "C", "Si", "Si", "Si", "Si", "Si", "Si", "Si", "Si", "C", "Ti", "Ti", "C", "C", "Ti", "Ti", "Ti", "C", "Ti", "Ti", "Ti", "Pd", "Pd", "Pd", "Pd", "Ti", "Ti", "Ti", "Ti", "Ti", "Ti", "Ti", "Ti", "Pd", "Pd", "Pd", "Pd", "Ti", "Ti", "Ti", "Ti", "Ti", "Ti", "Ti", "Ti", "Pd", "Pd", "Pd", "Pd", "Ti", "Ti", "Ti", "Ti"], "cartesian_positions_angstrom": [[4.625, 1.66, -14.505], [1.547, 1.659, -14.504], [0.01, 6.967, -14.349], [3.092, 6.969, -14.348], [3.089, 3.716, -13.862], [0.007, 3.718, -13.863], [4.625, 9.294, -13.831], [1.548, 9.292, -13.831], [0.006, 0.347, -12.291], [3.08, 0.349, -12.292], [6.156, 5.37, -11.864], [3.073, 5.371, -11.864], [4.615, 7.869, -11.842], [1.538, 7.871, -11.84], [4.616, 2.712, -11.792], [1.541, 2.715, -11.792], [3.078, 8.873, -10.409], [0.001, 8.874, -10.41], [4.617, 0.869, -10.466], [1.54, 0.869, -10.466], [6.154, 3.576, -10.352], [3.078, 3.576, -10.352], [1.539, 6.23, -10.342], [4.615, 6.228, -10.343], [1.54, 9.779, -9.8], [4.616, 9.779, -9.8], [4.616, 4.452, -9.721], [1.539, 4.452, -9.722], [3.078, 1.754, -9.792], [0.002, 1.754, -9.792], [6.153, 7.112, -9.714], [3.078, 7.112, -9.714], [4.616, 9.771, -7.891], [1.539, 9.771, -7.891], [4.616, 4.446, -7.847], [1.539, 4.446, -7.847], [0.001, 1.77, -7.894], [3.077, 1.77, -7.895], [6.154, 7.108, -7.841], [3.077, 7.108, -7.841], [3.077, 10.653, -7.256], [0.001, 10.653, -7.256], [4.616, 8.006, -7.232], [4.616, 2.66, -7.253], [1.539, 2.66, -7.253], [1.539, 8.006, -7.233], [6.154, 5.332, -7.22], [3.077, 5.332, -7.22], [0.0, 0.002, -5.355], [3.077, 0.002, -5.354], [1.539, 2.664, -5.353], [0.0, 5.332, -5.333], [4.616, 2.664, -5.354], [3.077, 5.332, -5.334], [1.539, 8.0, -5.341], [4.615, 8.0, -5.341], [4.615, 9.774, -4.721], [1.539, 9.774, -4.721], [6.154, 1.775, -4.724], [4.615, 4.439, -4.717], [3.077, 1.775, -4.724], [1.539, 4.439, -4.717], [6.154, 7.11, -4.716], [3.077, 7.11, -4.716], [4.615, 9.77, -2.831], [1.538, 9.77, -2.831], [6.153, 1.776, -2.831], [4.615, 4.441, -2.831], [3.077, 1.776, -2.831], [1.538, 4.441, -2.831], [6.153, 7.105, -2.831], [3.077, 7.105, -2.831], [3.077, 8.882, -2.204], [6.153, 8.882, -2.204], [4.615, 0.888, -2.204], [3.077, 3.553, -2.204], [1.538, 0.888, -2.204], [6.153, 3.553, -2.204], [4.615, 6.217, -2.204], [1.538, 6.217, -2.204], [3.077, 8.882, -0.317], [6.153, 8.882, -0.317], [4.615, 0.888, -0.317], [3.077, 3.553, -0.317], [1.538, 0.888, -0.317], [6.153, 3.553, -0.317], [4.615, 6.217, -0.317], [1.538, 6.217, -0.317], [0.0, 0.0, 0.314], [3.077, 0.0, 0.314], [1.538, 2.664, 0.314], [0.0, 5.329, 0.314], [4.615, 2.664, 0.314], [3.077, 5.329, 0.314], [1.538, 7.993, 0.314], [4.615, 7.993, 0.314], [0.0, 0.0, 2.206], [3.077, 0.0, 2.206], [1.538, 2.664, 2.206], [0.0, 5.329, 2.206], [4.615, 2.664, 2.206], [3.077, 5.329, 2.206], [1.538, 7.993, 2.206], [4.615, 7.993, 2.206], [3.077, 8.882, 2.831], [6.153, 8.882, 2.831], [4.615, 0.888, 2.831], [3.077, 3.553, 2.831], [1.538, 0.888, 2.831], [6.153, 3.553, 2.831], [4.615, 6.217, 2.831], [1.538, 6.217, 2.831], [3.077, 8.881, 4.716], [6.152, 8.884, 4.712], [4.615, 0.888, 4.724], [3.078, 3.552, 4.707], [1.537, 0.889, 4.724], [6.153, 3.553, 4.709], [4.616, 6.22, 4.728], [1.54, 6.222, 4.727], [4.614, 9.765, 5.348], [1.537, 9.765, 5.344], [6.152, 1.785, 5.352], [4.614, 4.434, 5.34], [3.076, 1.784, 5.349], [1.541, 4.436, 5.336], [6.155, 7.119, 5.355], [3.078, 7.114, 5.362], [1.541, 4.435, 7.212], [4.613, 4.431, 7.219], [1.536, 9.762, 7.227], [3.074, 1.788, 7.236], [-0.001, 1.79, 7.245], [4.614, 9.763, 7.237], [0.005, 7.127, 7.251], [3.08, 7.118, 7.265], [0.001, 5.333, 7.818], [3.066, 10.665, 7.838], [0.004, 10.665, 7.84], [3.077, 5.322, 7.847], [1.541, 2.675, 7.889], [4.608, 2.666, 7.899], [4.62, 7.998, 7.913], [1.543, 8.006, 7.921], [0.001, 5.333, 9.654], [3.057, 10.655, 9.691], [3.08, 5.303, 9.708], [-0.007, 10.663, 9.7], [1.54, 2.678, 9.806], [4.601, 2.656, 9.825], [1.553, 7.995, 9.864], [4.623, 7.994, 9.873], [4.6, 9.853, 10.356], [3.046, 1.704, 10.434], [0.023, 7.019, 10.418], [3.078, 7.011, 10.419], [1.505, 4.498, 10.391], [4.65, 4.489, 10.395], [0.013, 1.734, 10.409], [1.524, 9.862, 10.464], [4.546, 10.071, 12.182], [4.561, 2.739, 12.29], [1.528, 2.752, 12.285], [0.056, 6.73, 12.29], [3.08, 6.782, 12.295], [4.657, 8.098, 12.359], [1.54, 8.191, 12.382], [0.184, 0.05, 12.848], [3.087, 3.932, 12.835], [4.625, 5.349, 12.944], [1.584, 5.356, 12.964], [2.978, 0.182, 13.106], [0.008, 7.099, 14.452], [3.106, 7.151, 14.459], [4.725, 1.57, 14.589], [1.421, 1.612, 14.628], [3.081, 3.71, 14.944], [1.54, 9.248, 15.144], [0.012, 3.82, 15.015], [4.634, 9.277, 15.153], [0.009, 0.481, 16.368], [1.561, 5.82, 16.183], [3.084, 0.545, 16.315], [4.614, 5.822, 16.18], [0.006, 7.957, 17.1], [1.535, 2.699, 17.196], [3.099, 7.968, 17.101], [4.642, 2.696, 17.181], [0.011, 4.669, 18.17], [1.563, 9.909, 18.257], [3.09, 4.654, 18.16], [4.617, 9.915, 18.256], [0.014, 1.455, 19.116], [1.552, 6.799, 19.104], [3.09, 1.47, 19.104], [4.626, 6.799, 19.106], [0.013, 8.734, 20.198], [1.549, 3.466, 20.077], [3.089, 8.722, 20.211], [4.629, 3.464, 20.077], [0.014, 5.604, 21.068], [1.553, 0.262, 21.056], [3.09, 5.601, 21.07], [4.625, 0.261, 21.057]]}}, {"contact_face": "(110)", "contact_strains_percent": [2.3, -1.9], "area_angstrom2": 65.6, "formula": "C72Pd17Si74Ti35", "electron_barrier_eV": 0.84, "hole_barrier_eV": 2.07, "interface_energy_J_per_m2": 1.22, "rough_electron_barrier_at_the_opposite_face_eV": 0.83, "k_mesh": [6, 2, 1], "largest_force_eV_per_angstrom": 0.069, "relaxation_settled": true, "thickest_mixed_layer_angstrom": 1.4, "contact_atoms": 52, "contact_atoms_over_3.6_angstrom_from_the_semiconductors": 27, "structure_from_the_learned_potential": {"lattice_angstrom": [[0.0, 5.329, 0.0], [-12.307, 0.0, 0.0], [0.543, 1.824, 35.702]], "species": ["Ti", "Ti", "Ti", "Ti", "Ti", "Ti", "Pd", "Pd", "Pd", "Si", "Pd", "Pd", "Ti", "Ti", "Ti", "Ti", "Ti", "Ti", "C", "C", "C", "C", "C", "C", "C", "C", "Si", "Si", "Si", "Si", "Si", "Si", "Si", "Si", "C", "C", "C", "C", "C", "C", "C", "C", "Si", "Si", "Si", "Si", "Si", "Si", "Si", "Si", "C", "C", "C", "C", "C", "C", "C", "C", "Si", "Si", "Si", "Si", "Si", "Si", "Si", "Si", "C", "C", "C", "C", "C", "C", "C", "C", "Si", "Si", "Si", "Si", "Si", "Si", "Si", "Si", "C", "C", "C", "C", "C", "C", "C", "C", "Si", "Si", "Si", "Si", "Si", "Si", "Si", "Si", "C", "C", "C", "C", "C", "C", "C", "C", "Si", "Si", "Si", "Si", "Si", "Si", "Si", "Si", "C", "C", "C", "C", "C", "C", "C", "C", "Si", "Si", "Si", "Si", "Si", "Si", "Si", "Si", "C", "C", "C", "C", "C", "C", "C", "C", "Si", "Si", "Si", "Si", "Si", "Si", "Si", "Si", "C", "C", "C", "C", "C", "C", "C", "C", "Si", "Si", "Si", "Si", "Si", "Si", "Si", "Si", "Ti", "Ti", "Ti", "Ti", "Ti", "Pd", "Pd", "Si", "Pd", "Pd", "Pd", "Ti", "Ti", "Ti", "Ti", "Pd", "Ti", "Ti", "Ti", "Ti", "Ti", "Ti", "Ti", "Ti", "Pd", "Pd", "Pd", "Ti", "Ti", "Ti", "Ti", "Ti", "Ti", "Pd", "Pd", "Pd"], "cartesian_positions_angstrom": [[-12.234, 2.962, -14.632], [-10.852, 0.412, -14.543], [-8.216, 0.996, -14.417], [-6.989, 3.817, -14.354], [-2.853, 1.962, -14.289], [-4.353, 4.423, -14.281], [-9.603, 3.379, -14.229], [-5.525, 1.45, -14.194], [-1.836, 4.61, -14.234], [-0.64, 1.06, -13.303], [-11.794, 4.457, -12.467], [-7.611, 2.332, -12.331], [-10.664, 2.088, -12.145], [-9.068, 5.019, -12.014], [-6.148, 5.233, -11.992], [-4.631, 2.729, -11.982], [-3.042, 0.149, -11.908], [-1.593, 2.78, -11.85], [-4.62, 0.92, -10.447], [-3.088, 3.606, -10.42], [-7.684, 0.795, -10.413], [-9.255, 3.504, -10.411], [-6.093, 3.569, -10.398], [-0.021, 3.506, -10.399], [-10.706, 0.846, -10.393], [-1.611, 0.951, -10.362], [-6.181, 1.777, -9.788], [-12.296, 1.714, -9.778], [-10.787, 4.402, -9.768], [-1.513, 4.502, -9.747], [-9.187, 1.745, -9.748], [-7.681, 4.352, -9.744], [-4.603, 4.479, -9.719], [-3.107, 1.831, -9.695], [-6.157, 1.776, -7.892], [-12.302, 1.766, -7.884], [-1.54, 4.451, -7.87], [-10.772, 4.428, -7.874], [-9.219, 1.762, -7.865], [-7.691, 4.422, -7.866], [-4.61, 4.459, -7.853], [-3.096, 1.799, -7.838], [-10.763, 2.655, -7.24], [-1.531, 2.669, -7.237], [-9.234, 5.315, -7.238], [-6.162, 0.004, -7.235], [-12.298, 5.325, -7.229], [-7.692, 2.652, -7.225], [-4.633, 2.676, -7.222], [-3.075, 0.012, -7.218], [-9.232, -0.007, -5.349], [-10.768, 2.659, -5.35], [-6.157, 5.332, -5.35], [-7.692, 2.66, -5.343], [-3.076, 5.333, -5.341], [-4.623, 2.669, -5.342], [0.001, -0.001, -5.346], [-1.536, 2.667, -5.352], [-10.768, 4.435, -4.717], [0.002, 1.775, -4.717], [-7.693, 4.439, -4.717], [-9.232, 1.77, -4.717], [-4.618, 4.445, -4.714], [-6.156, 1.776, -4.711], [-1.536, 4.442, -4.714], [-3.077, 1.782, -4.716], [-10.768, 4.441, -2.831], [0.0, 1.776, -2.831], [-7.692, 4.441, -2.831], [-9.23, 1.776, -2.831], [-4.615, 4.441, -2.831], [-6.153, 1.776, -2.831], [-1.538, 4.441, -2.831], [-3.077, 1.776, -2.831], [0.0, 3.553, -2.204], [-1.538, 0.888, -2.204], [-9.23, 3.553, -2.204], [-10.768, 0.888, -2.204], [-6.153, 3.553, -2.204], [-7.692, 0.888, -2.204], [-3.077, 3.553, -2.204], [-4.615, 0.888, -2.204], [0.0, 3.553, -0.317], [-1.538, 0.888, -0.317], [-9.23, 3.553, -0.317], [-10.768, 0.888, -0.317], [-6.153, 3.553, -0.317], [-7.692, 0.888, -0.317], [-3.077, 3.553, -0.317], [-4.615, 0.888, -0.317], [-9.23, 0.0, 0.314], [-10.768, 2.664, 0.314], [-6.153, 5.329, 0.314], [-7.692, 2.664, 0.314], [-3.077, 5.329, 0.314], [-4.615, 2.664, 0.314], [0.0, 0.0, 0.314], [-1.538, 2.664, 0.314], [-9.23, 0.0, 2.206], [-10.768, 2.664, 2.206], [-6.153, 5.329, 2.206], [-7.692, 2.664, 2.206], [-3.077, 5.329, 2.206], [-4.615, 2.664, 2.206], [0.0, 0.0, 2.206], [-1.538, 2.664, 2.206], [0.0, 3.553, 2.831], [-1.538, 0.888, 2.831], [-9.23, 3.553, 2.831], [-10.768, 0.888, 2.831], [-6.153, 3.553, 2.831], [-7.692, 0.888, 2.831], [-3.077, 3.553, 2.831], [-4.615, 0.888, 2.831], [-0.004, 3.547, 4.728], [-1.536, 0.889, 4.721], [-9.23, 3.554, 4.724], [-10.765, 0.883, 4.726], [-6.15, 3.554, 4.721], [-7.691, 0.89, 4.722], [-3.079, 3.559, 4.725], [-4.618, 0.894, 4.718], [-10.775, 4.432, 5.348], [0.006, 1.765, 5.35], [-7.685, 4.44, 5.342], [-9.227, 1.78, 5.345], [-4.617, 4.453, 5.346], [-6.156, 1.779, 5.347], [-1.541, 4.447, 5.348], [-3.078, 1.778, 5.338], [-3.079, 1.785, 7.224], [-7.681, 4.444, 7.235], [-9.222, 1.779, 7.24], [-4.62, 4.472, 7.243], [-1.547, 4.45, 7.247], [-6.155, 1.79, 7.245], [-10.78, 4.416, 7.248], [-12.297, 1.75, 7.254], [-9.233, 5.319, 7.818], [-1.534, 2.664, 7.827], [-4.612, 2.695, 7.838], [-7.686, 2.675, 7.875], [-3.085, 0.022, 7.88], [-10.762, 2.638, 7.881], [-6.158, 0.022, 7.884], [-0.006, 5.297, 7.896], [-9.241, 5.301, 9.669], [-1.519, 2.664, 9.687], [-4.602, 2.734, 9.71], [-7.678, 2.684, 9.793], [-10.757, 2.593, 9.808], [-3.094, 0.039, 9.813], [-6.173, 0.042, 9.81], [-0.015, 5.258, 9.845], [-3.061, 1.875, 10.339], [-0.037, 1.729, 10.368], [-9.184, 1.698, 10.375], [-7.734, 4.476, 10.384], [-10.709, 4.382, 10.4], [-6.097, 1.846, 10.413], [-1.61, 4.379, 10.44], [-4.637, 4.482, 10.447], [-10.643, 2.476, 12.349], [-7.757, 2.702, 12.344], [-6.314, 0.203, 12.392], [-12.162, 4.867, 12.451], [-3.42, 0.702, 12.515], [-9.216, 5.21, 12.468], [-5.027, 3.141, 12.604], [-0.88, 1.829, 12.681], [-2.292, 3.739, 12.75], [-11.128, 0.76, 14.542], [-7.046, 4.164, 14.565], [-8.434, 1.228, 14.604], [-9.764, 3.737, 14.643], [-5.692, 1.762, 14.684], [-4.313, 4.663, 14.728], [-3.082, 2.255, 14.847], [-1.546, 0.168, 14.825], [-0.201, 3.085, 14.789], [-10.446, 2.163, 16.81], [-2.27, 3.814, 16.95], [-6.388, 0.28, 16.868], [-11.834, 4.544, 16.93], [-3.65, 0.883, 16.98], [-7.701, 2.75, 16.827], [-0.859, 1.564, 17.016], [-4.993, 3.254, 16.928], [-9.101, 5.136, 16.843], [-0.206, 2.916, 19.27], [-4.355, 4.679, 19.175], [-8.374, 1.236, 19.082], [-1.609, 0.004, 19.118], [-5.662, 1.818, 19.134], [-9.699, 3.7, 19.026], [-2.935, 2.357, 19.206], [-7.002, 4.179, 19.041], [-11.028, 0.745, 18.929]]}, "structure_relaxed_in_r2scan": {"lattice_angstrom": [[0.0, 5.329, 0.0], [-12.307, 0.0, 0.0], [0.532, 1.916, 35.688]], "species": ["Ti", "Ti", "Ti", "Ti", "Ti", "Ti", "Pd", "Pd", "Pd", "Si", "Pd", "Pd", "Ti", "Ti", "Ti", "Ti", "Ti", "Ti", "C", "C", "C", "C", "C", "C", "C", "C", "Si", "Si", "Si", "Si", "Si", "Si", "Si", "Si", "C", "C", "C", "C", "C", "C", "C", "C", "Si", "Si", "Si", "Si", "Si", "Si", "Si", "Si", "C", "C", "C", "C", "C", "C", "C", "C", "Si", "Si", "Si", "Si", "Si", "Si", "Si", "Si", "C", "C", "C", "C", "C", "C", "C", "C", "Si", "Si", "Si", "Si", "Si", "Si", "Si", "Si", "C", "C", "C", "C", "C", "C", "C", "C", "Si", "Si", "Si", "Si", "Si", "Si", "Si", "Si", "C", "C", "C", "C", "C", "C", "C", "C", "Si", "Si", "Si", "Si", "Si", "Si", "Si", "Si", "C", "C", "C", "C", "C", "C", "C", "C", "Si", "Si", "Si", "Si", "Si", "Si", "Si", "Si", "C", "C", "C", "C", "C", "C", "C", "C", "Si", "Si", "Si", "Si", "Si", "Si", "Si", "Si", "C", "C", "C", "C", "C", "C", "C", "C", "Si", "Si", "Si", "Si", "Si", "Si", "Si", "Si", "Ti", "Ti", "Ti", "Ti", "Ti", "Pd", "Pd", "Si", "Pd", "Pd", "Pd", "Ti", "Ti", "Ti", "Ti", "Pd", "Ti", "Ti", "Ti", "Ti", "Ti", "Ti", "Ti", "Ti", "Pd", "Pd", "Pd", "Ti", "Ti", "Ti", "Ti", "Ti", "Ti", "Pd", "Pd", "Pd"], "cartesian_positions_angstrom": [[-12.249, 2.902, -14.644], [-10.864, 0.367, -14.552], [-8.191, 0.919, -14.44], [-6.979, 3.756, -14.333], [-2.851, 1.936, -14.313], [-4.364, 4.343, -14.284], [-9.578, 3.287, -14.244], [-5.472, 1.376, -14.124], [-1.846, 4.584, -14.262], [-0.666, 0.998, -13.292], [-11.791, 4.384, -12.502], [-7.68, 2.218, -12.359], [-10.756, 1.996, -12.197], [-9.063, 4.918, -12.057], [-6.12, 5.192, -11.98], [-4.644, 2.734, -11.956], [-3.055, 0.101, -11.926], [-1.58, 2.766, -11.864], [-4.621, 0.92, -10.437], [-3.079, 3.602, -10.42], [-7.686, 0.824, -10.416], [-9.235, 3.53, -10.379], [-6.1, 3.579, -10.38], [-0.012, 3.528, -10.398], [-10.719, 0.86, -10.391], [-1.61, 0.949, -10.354], [-6.178, 1.784, -9.786], [-12.3, 1.738, -9.783], [-10.781, 4.409, -9.778], [-1.508, 4.505, -9.765], [-9.2, 1.758, -9.764], [-7.677, 4.384, -9.743], [-4.595, 4.483, -9.732], [-3.099, 1.824, -9.717], [-6.153, 1.787, -7.886], [-12.303, 1.774, -7.882], [-1.54, 4.458, -7.876], [-10.771, 4.439, -7.874], [-9.218, 1.774, -7.868], [-7.685, 4.439, -7.86], [-4.604, 4.467, -7.855], [-3.097, 1.807, -7.846], [-10.763, 2.665, -7.247], [-1.533, 2.677, -7.247], [-9.234, 5.328, -7.242], [-6.154, 0.015, -7.237], [-12.298, 5.332, -7.238], [-7.692, 2.663, -7.232], [-4.627, 2.685, -7.228], [-3.071, 0.02, -7.227], [-9.23, 0.0, -5.346], [-10.768, 2.664, -5.349], [-6.153, 5.337, -5.346], [-7.69, 2.666, -5.341], [-3.074, 5.338, -5.34], [-4.621, 2.675, -5.34], [0.001, 0.004, -5.345], [-1.536, 2.671, -5.352], [-10.767, 4.44, -4.72], [0.002, 1.78, -4.72], [-7.692, 4.444, -4.718], [-9.231, 1.776, -4.719], [-4.616, 4.45, -4.716], [-6.155, 1.782, -4.713], [-1.535, 4.446, -4.717], [-3.076, 1.785, -4.718], [-10.768, 4.441, -2.831], [0.0, 1.776, -2.831], [-7.692, 4.441, -2.831], [-9.23, 1.776, -2.831], [-4.615, 4.441, -2.831], [-6.153, 1.776, -2.831], [-1.538, 4.441, -2.831], [-3.077, 1.776, -2.831], [0.0, 3.553, -2.204], [-1.538, 0.888, -2.204], [-9.23, 3.553, -2.204], [-10.768, 0.888, -2.204], [-6.153, 3.553, -2.204], [-7.692, 0.888, -2.204], [-3.077, 3.553, -2.204], [-4.615, 0.888, -2.204], [0.0, 3.553, -0.317], [-1.538, 0.888, -0.317], [-9.23, 3.553, -0.317], [-10.768, 0.888, -0.317], [-6.153, 3.553, -0.317], [-7.692, 0.888, -0.317], [-3.077, 3.553, -0.317], [-4.615, 0.888, -0.317], [-9.23, 0.0, 0.314], [-10.768, 2.664, 0.314], [-6.153, 5.329, 0.314], [-7.692, 2.664, 0.314], [-3.077, 5.329, 0.314], [-4.615, 2.664, 0.314], [0.0, 0.0, 0.314], [-1.538, 2.664, 0.314], [-9.23, 0.0, 2.206], [-10.768, 2.664, 2.206], [-6.153, 5.329, 2.206], [-7.692, 2.664, 2.206], [-3.077, 5.329, 2.206], [-4.615, 2.664, 2.206], [0.0, 0.0, 2.206], [-1.538, 2.664, 2.206], [0.0, 3.553, 2.831], [-1.538, 0.888, 2.831], [-9.23, 3.553, 2.831], [-10.768, 0.888, 2.831], [-6.153, 3.553, 2.831], [-7.692, 0.888, 2.831], [-3.077, 3.553, 2.831], [-4.615, 0.888, 2.831], [-0.003, 3.544, 4.726], [-1.535, 0.886, 4.72], [-9.23, 3.552, 4.72], [-10.765, 0.88, 4.726], [-6.149, 3.553, 4.717], [-7.69, 0.888, 4.719], [-3.077, 3.555, 4.723], [-4.616, 0.892, 4.714], [-10.775, 4.428, 5.351], [0.005, 1.763, 5.355], [-7.683, 4.438, 5.339], [-9.226, 1.778, 5.344], [-4.616, 4.451, 5.344], [-6.153, 1.777, 5.345], [-1.54, 4.443, 5.351], [-3.077, 1.775, 5.339], [-3.077, 1.777, 7.219], [-7.678, 4.437, 7.225], [-9.219, 1.775, 7.233], [-4.619, 4.463, 7.233], [-1.544, 4.44, 7.246], [-6.152, 1.783, 7.236], [-10.778, 4.412, 7.249], [-12.297, 1.746, 7.257], [-9.227, 5.314, 7.812], [-1.537, 2.654, 7.842], [-4.61, 2.687, 7.839], [-7.68, 2.67, 7.876], [-3.084, 0.012, 7.881], [-10.759, 2.631, 7.888], [-6.155, 0.015, 7.882], [-0.006, 5.292, 7.906], [-9.231, 5.301, 9.656], [-1.524, 2.647, 9.704], [-4.594, 2.72, 9.704], [-7.663, 2.68, 9.786], [-10.744, 2.59, 9.812], [-3.088, 0.024, 9.795], [-6.166, 0.037, 9.795], [-0.006, 5.26, 9.855], [-3.073, 1.855, 10.381], [-0.035, 1.734, 10.398], [-9.167, 1.694, 10.38], [-7.728, 4.477, 10.382], [-10.689, 4.388, 10.416], [-6.083, 1.839, 10.425], [-1.608, 4.378, 10.446], [-4.636, 4.472, 10.452], [-10.6, 2.472, 12.369], [-7.738, 2.695, 12.36], [-6.318, 0.204, 12.422], [-12.146, 4.801, 12.481], [-3.439, 0.692, 12.58], [-9.195, 5.219, 12.461], [-4.988, 3.152, 12.604], [-0.803, 1.825, 12.728], [-2.254, 3.717, 12.745], [-11.149, 0.755, 14.552], [-7.058, 4.172, 14.63], [-8.431, 1.252, 14.602], [-9.754, 3.735, 14.642], [-5.704, 1.768, 14.68], [-4.336, 4.688, 14.746], [-3.106, 2.286, 14.871], [-1.564, 0.157, 14.809], [-0.189, 3.126, 14.798], [-10.474, 2.181, 16.813], [-2.295, 3.841, 16.961], [-6.406, 0.308, 16.876], [-11.852, 4.569, 16.93], [-3.673, 0.91, 16.97], [-7.727, 2.752, 16.837], [-0.9, 1.587, 16.962], [-5.021, 3.283, 16.916], [-9.118, 5.162, 16.816], [-0.229, 2.966, 19.242], [-4.381, 4.708, 19.168], [-8.408, 1.246, 19.084], [-1.643, 0.044, 19.095], [-5.694, 1.836, 19.123], [-9.718, 3.724, 18.999], [-2.964, 2.384, 19.182], [-7.029, 4.209, 19.06], [-11.068, 0.764, 18.91]]}}], "notes_on_the_results": {"notes": ["the search could add or remove atoms at the chemical potentials given, as if from a reservoir, and the interface energy includes what that gained; had the two crystals been their only source, with pure elements left over, the same cells would give 1.43 J/m², or less if those elements reacted in turn"]}, "run_times": ["structure search with the learned potential PET-MAD, 2 runs (198 to 204 atoms): 573 to 1,293 s each on 16 vCPUs (AMD EPYC, Intel Xeon).", "r²SCAN relaxation in our DFT code, 2 runs (198 to 204 atoms): 372 to 593 s each on 16 vCPUs (AMD EPYC, Intel Xeon).", "r²SCAN single point in our DFT code (204 atoms): 3,035 s on 16 vCPUs (Intel Xeon).", "r²SCAN single point in our DFT code (198 atoms): 146 s on 16 vCPUs (AMD EPYC)."]}